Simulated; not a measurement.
{"formula": "Rh2FeAl", "space_group": "Fm-3m", "property": "relaxed structure and formation energy", "method": {"name": "r²SCAN", "program": "dft", "known_error": "On magnetic metals in our tests, it missed measured formation enthalpies by 0.08 eV per atom and volumes by 2% on average. Its competing phases and elements may have used any of our builds. Put on one zero, their energies agreed within 0.13 meV per atom in nine of ten, but about one magnetic run in fifty ended in another state."}, "notes": ["A learned potential took the relaxation's first steps, and DFT finished it. No distortion of lower symmetry was looked for, except any that an order of spins or orbitals brings, so the crystal may be unstable against one.", "The hull is built from a list of measured and predicted phases of these elements, in the same method. Most of those were relaxed by a learned potential and then loosely by DFT, which in a few left the potential's cell as it was.", "In our tests the cohesive energies of 22 transition metals missed by 0.4 eV per atom on average, and a compound carries its elements' errors in proportion.", "The states at the Fermi level are averaged over about 0.1 eV.", "The formation energy is relative to fcc Rh, ferromagnetic bcc Fe and fcc Al.", "Our list of phases has no other structure of this formula, so none was compared.", "The relaxed crystal is itself among the listed phases, one from the Materials Project.", "r²SCAN puts the magnetic metals Cr, Fe and Co too low in energy beside many of their compounds, so one that has been made can seem unstable, most of all where that element is among its competing phases. In our tests, the formation energies of CoSb, Co₂P, Zr₂Co, HfCo₂, FeGe, FeSi and Cr₃Si lay about 0.1 to 0.2 eV per atom above measured ones, but those of Pt's alloys with Cr or Fe (CrPt₃, FePt, FePt₃ and Fe₃Pt) lay about as far below.", "r²SCAN can give a metal moments that are too large, or that the real one lacks, and can choose the wrong order."], "structure": {"cell": {"a": 5.974}, "sites": [["Rh", "8c", 0.25, 0.25, 0.25], ["Fe", "4a", 0, 0, 0], ["Al", "4b", 0.5, 0.5, 0.5]], "relaxed_in": "r²SCAN", "before_relaxation": {"source": "a calculated one from the Open Quantum Materials Database", "space_group": "Fm-3m", "cell": {"a": 6.008}, "sites": [["Rh", "8c", 0.25, 0.25, 0.25], ["Fe", "4a", 0, 0, 0], ["Al", "4b", 0.5, 0.5, 0.5]]}}, "values": {"formation_energy_eV_per_atom": -0.721, "energy_above_hull_meV_per_atom": 0, "cohesive_energy_eV_per_atom": 5.51, "band_gap_eV": 0.0, "states_at_fermi_level_per_eV_per_atom": 0.95, "unenhanced_sommerfeld_coefficient_mJ_per_K2_per_mol_of_atoms": 2.24, "density_g_per_cm3": 8.99, "volume_Å3_per_atom": 13.32, "magnetic_order": "ferromagnetic", "kind_of_order_is_decided_in_this_method": true, "net_moment_μB_per_formula_unit": 4.53, "dimensions_of_bonding": 3, "is_polar": false, "nearest_neighbours_Å": {"Rh–Al": 2.59, "Rh–Fe": 2.59}, "neighbours": {"Rh": "4 Al at 2.59 Å, 4 Fe at 2.59 Å and 6 Rh at 2.99 Å", "Fe": "8 Rh at 2.59 Å and 6 Al at 2.99 Å", "Al": "8 Rh at 2.59 Å and 6 Fe at 2.99 Å"}, "lowest_mixture_of_other_formulas": [{"formula": "FeRh4Al3", "space_group": "Im-3m", "share_of_atoms": 0.667, "formation_energy_eV_per_atom": -0.949, "structure_is_from": "our own calculations"}, {"formula": "FeRh", "space_group": "Pm-3m", "share_of_atoms": 0.333, "formation_energy_eV_per_atom": -0.235, "structure_is_from": "the Materials Project"}], "energy_above_that_mixture_meV_per_atom": -10}, "run_times": {"relaxation_and_ground_state": ["The learned potential PET-OMat, first guess at the structure, which DFT may not use (4 atoms): 13 s on 4 vCPUs (AMD EPYC).", "r²SCAN single point, 8 runs: from 5 s (4 atoms, 9×9×9 k-mesh, light settings) to 21 s (8 atoms, 810 k-points, spin-polarised) on 4 vCPUs (AMD EPYC), summing to 72 s.", "r²SCAN single point, 3 runs (16 atoms, spin-polarised): from 9 s (256 k-points, light settings) to 11 s (432 k-points) on 16 vCPUs (AMD EPYC), summing to 30 s.", "r²SCAN relaxation (4 atoms, 9×9×9 k-mesh, spin-polarised, 4 steps): 7 s on 4 vCPUs (AMD EPYC).", "r²SCAN relaxation, 3 runs (spin-polarised): from 8 s (8 atoms, 810 k-points, 4 steps) to 14 s (16 atoms, 196 k-points, 5 steps) on 16 vCPUs (AMD EPYC), summing to 32 s.", "r²SCAN single point with band energies, 2 runs (4 atoms, 16×16×16 k-mesh, spin-polarised): 12 s (bands at 5 k-points) and 15 s (bands at 145 k-points) on 4 vCPUs (AMD EPYC).", "Together these used 24 vCPU-minutes."]}}